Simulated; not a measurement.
{"formula": "Hf2PdP2", "space_group": "P6_3/mmc", "property": "orbital make-up of the electronic states", "method": {"name": "r²SCAN, with Löwdin's projections of the states", "program": "our DFT code", "known_error": "In our tests on 61 crystals, our DFT code and VASP agreed within 0.05 eV on a centre and 1 point on a share nine times in ten, but another choice of orbitals often changes a share by 10 to 60% of itself, and typically moves a centre by 0.1 eV, or by 0.3 for an early metal's d and 0.7 for a metal's p."}, "notes": ["Our DFT code projects the states on free atoms' orbitals, made orthogonal by Löwdin's method, and our own script averages over energy, so counts and shares are approximate.", "A shell's centre is the mean energy of the middle 80% of its filled states, over all its element's atoms, and its marks are the means around their 10% and 90% points. Its count includes its share of the bonds, so a formally empty shell has one too.", "Energies are from the Fermi level, and states are counted down to −12 eV, or −17 for Hf 5d and P 3p. A shell may have gaps between its marks, so its centre is a mean and needn't be a level. Weight in a distant band can pull a mark far out, and the centre too.", "Densities of states are of both spins, and are converged to about 5%, except beside narrow peaks and in dips. Those at the Fermi level are averaged over about 0.1 eV, so beside a steep edge they take in its tail.", "The rest of the states lies in shells that aren't named, such as most elements' outer s, or in no orbital, as between the atoms. Most metals' empty p shells aren't projected on, so their neighbours' counts and shares take in part of that weight.", "These states are calculated without spin–orbit coupling, which would split Hf 5d."], "structure": {"cell": {"a": 3.91, "c": 12.788}, "sites": [["Hf", "4f", "1/3", "2/3", 0.6036], ["Pd", "2b", 0, 0, 0.25], ["P", "2a", 0, 0, 0], ["P", "2c", "1/3", "2/3", 0.25]], "relaxed_in": "r²SCAN", "starting_structure": "a calculated one from the Alexandria database"}, "values": {"filled_shells": {"Hf 5d": {"electrons_per_atom": 3.1, "centre_eV": -3.48, "lower_mark_eV": null, "upper_mark_eV": -0.9}, "Pd 4d": {"electrons_per_atom": 9.0, "centre_eV": -4.99, "lower_mark_eV": -7.1, "upper_mark_eV": -2.4}, "P 3p": {"electrons_per_atom": 3.8, "centre_eV": -4.83, "lower_mark_eV": -7.3, "upper_mark_eV": -2.0}}, "states_at_the_fermi_level_per_eV_per_atom": 0.18, "mean_states_per_eV_per_atom_in_ranges_from_the_fermi_level": {"−1.5 to 0 eV": 0.3, "−0.3 to 0 eV": 0.13, "0 to 0.3 eV": 0.17, "0 to 1.5 eV": 0.47}, "shares_at_the_fermi_level_percent": {"Hf 5d": 73, "P 3p": 8, "Pd 4d": 7, "the rest": 12}, "states_at_the_fermi_level_per_eV_per_atom_of_its_element": {"Hf 5d": 0.32, "Pd 4d": 0.059, "P 3p": 0.035}}, "ground_state": {"method": "r²SCAN", "program": "our DFT code", "energy_above_hull_meV_per_atom": 112, "magnetic_order": "none"}, "notes_on_the_results": {"notes": ["Part of Hf 5d lies far down, among the s bands, which pull its lower mark down to −9.0 eV, so that isn't given as a value.", "Within 1.5 eV of the Fermi level the density of states, per eV and atom and averaged over about 0.1 eV, is highest (0.90) at +1.35 eV. Within 1.5 eV of the Fermi level it is lowest (0.11) at −0.25 eV."]}, "run_times": {"this_property": ["Our DFT code, r²SCAN single point with density of states (10 atoms, 363 k-points, 2,166-point k-mesh for the density of states): 15 s on 16 vCPUs (AMD EPYC)."]}}